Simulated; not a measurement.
{"formula": "K8Cr4UO18(NO3)2", "space_group": "P-1", "property": "effective masses", "method": {"name": "r²SCAN without spin–orbit coupling or phonons, as the bare bands' conductivity masses, averaged over each edge's carriers at 300 K", "program": "The DFT code and BoltzTraP2 26.3.1"}, "notes": ["A carrier's mass is the harmonic mean over directions.", "The distance to the next band is the least at one k-point, among the states within 0.1 eV of the edge.", "A density-of-states mass gives the effective density of states at 300 K, and can lie under the conductivity mass where a band isn't parabolic.", "Values are capped at 50 mₑ. A heavier mass is only rough, and the interpolation's noise can make it far too light.", "In reality an actinide's 5f bands are much changed by spin–orbit coupling and by correlation, which are left out, so the figures for any edge that is made of them are only a rough guide.", "Coordinates of k are in the reciprocal axes of the conventional cell.", "The remaining notes are on the crystal's structure and ground state.", "Where empty 5f levels set the gap, that in r²SCAN can be far narrower than a hybrid functional's, and we haven't tested it against measurement.", "With spin–orbit coupling a gap in r²SCAN is usually too narrow, so it needn't be nearer the real one than the gap without."], "caution": "Some of these results are doubtful; see the notes after them.", "structure": {"cell": {"a": 6.993, "b": 9.712, "c": 9.688, "alpha": 105.84, "beta": 98.32, "gamma": 93.11}, "sites": [["K", "2i", -0.0067, 0.2632, 0.7529], ["K", "2i", 0.2581, 0.5098, 0.5433], ["K", "2i", 0.383, 0.0933, 0.3522], ["K", "2i", 0.3877, 0.6874, 0.9441], ["Cr", "2i", 0.1227, 0.8737, 0.6347], ["Cr", "2i", 0.1477, 0.3898, 0.1618], ["U", "1a", 0, 0, 0], ["N", "2i", 0.4974, 0.7023, 0.2916], ["O", "2i", 0.0095, 0.4705, 0.2739], ["O", "2i", 0.0175, 0.2411, 0.0398], ["O", "2i", 0.0129, 0.9844, 0.7637], ["O", "2i", 0.0406, 0.2468, 0.4759], ["O", "2i", 0.2185, 0.4958, 0.0728], ["O", "2i", 0.2287, 0.9661, 0.5465], ["O", "2i", 0.2608, 0.0059, 0.0456], ["O", "2i", 0.2841, 0.7942, 0.7138], ["O", "2i", 0.3352, 0.3445, 0.2533], ["O", "2i", 0.3801, 0.3653, 0.7745], ["O", "2i", 0.4112, 0.7933, 0.2433], ["O", "2i", 0.46, 0.6783, 0.4064]], "relaxed_in": "r²SCAN", "starting_structure": "a measured one from the Crystallography Open Database"}, "values": {"electron_mass_mₑ": "over 50", "electron_masses_by_direction_mₑ": {"at 9° from [011]": "over 50", "at 9° from [01−1]": "over 50", "normal to the bc plane": "over 50"}, "electron_density_of_states_mass_mₑ": 24, "effective_density_of_conduction_states_at_300_K_per_cm3": 3e+21, "conduction_bottom_at": "Γ", "distance_to_the_next_conduction_band_eV": 0.1, "hole_mass_mₑ": "over 50", "hole_masses_by_direction_mₑ": {"at 7° from a": "over 50", "at 14° from c": "over 50", "at 11° from the normal to the ac plane": "over 50"}, "hole_density_of_states_mass_mₑ": 26, "effective_density_of_valence_states_at_300_K_per_cm3": 3.3e+21, "valence_top_at": "zone-boundary point k = (0.5, 0, 0)", "distance_to_the_next_valence_band_eV": 0.0}, "ground_state": {"method": "r²SCAN", "program": "dft", "energy_above_hull_meV_per_atom": 0, "magnetic_order": "none"}, "notes_on_the_results": {"notes": ["The conduction band comes within 0.02 eV of its bottom at the zone-boundary point k = (0.5, 0, 0) too.", "Electrons, whose edge lies at Γ: 1800 mₑ at 9° from [011], 2900 at 9° from [01−1] and 22000 normal to the bc plane, with a harmonic mean of 3100. Their band comes within 0.02 eV of that edge at the zone-boundary point k = (0.5, 0, 0), where the gap counts as direct. Their density-of-states mass, with all bands and valleys, is 24.1 mₑ. At the edge's own wavevector, the next band lies 0.12 eV higher. Among the states within 0.1 eV of the edge, that vertical distance falls to about 0.10 eV.", "Holes, whose edge lies at the zone-boundary point k = (0.5, 0, 0): 180 mₑ at 7° from a, 300 at 14° from c and 860 at 11° from the normal to the ac plane, with a harmonic mean of 300. Their density-of-states mass, with all bands and valleys, is 26.1 mₑ. At the edge's own wavevector, the next band lies 0.02 eV lower. Among the states within 0.1 eV of the edge, that vertical distance falls to zero.", "A check of the slopes at some points suggests that the interpolation makes the electrons about 9% too heavy.", "A check of the slopes at some points suggests that the interpolation makes the holes about 9% too heavy.", "The remaining notes are on the crystal's structure and ground state.", "The ground state's band edges weren't searched for again with spin–orbit coupling, so its gap with that may be too wide."], "on_the_method": {"known_error": "We have no test on bands as narrow as its electrons' and holes', whose masses depend strongly on the functional, and whose real carriers often hop as small polarons."}}, "run_times": {"this_property": ["r²SCAN single point with band energies, 4 runs (39 atoms, 18 k-points): from 23 s (bands at 40 k-points) to 80 s (bands at 320 k-points) on 16 vCPUs (AMD EPYC), summing to 3.2 min.", "BoltzTraP2, band interpolation and Boltzmann transport (39 atoms, 13 bands, 50 irreducible k-points): 4 s on 4 vCPUs (AMD EPYC).", "Together these used 51 vCPU-minutes."]}}